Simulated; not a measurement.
{"formula": "Mg4RhIn3", "space_group": "P4/mmm", "property": "optical response and colour of a metal", "method": {"name": "r²SCAN", "program": "dft", "known_error": "In our tests on 21 metals, its reflectance near 633 nm missed the measured one by 4 percentage points in the median, but by 19 to 28 in copper, TiN and AuAl₂, and in an earlier test by 38 in VN."}, "notes": ["The spectrum is that of independent particles, without local fields or spin–orbit coupling. The free electrons' damping isn't calculated, but taken as 0.1 eV. The transitions between bands are smeared by 0.1 eV, and their lifetimes, which would smooth peaks and dips, are left out.", "A reflectance is a flat surface's at normal incidence, and the colour is that of its mirror reflection in daylight. They and ε are means over polarisations. The film is free-standing and has that mean ε, and the sunlight is AM1.5G. The sphere is far smaller than the wavelength, and a value for a range is a mean over photon energy. The dip is the lowest clear local minimum from 390 to 750 nm, and its place is only rough.", "The lowest plasmon is taken as the first energy at which ε₁ rises through zero with an ε₂ under 2, or under 5 if that zero is sharp. The strongest peak of energy loss can lie far higher. Over 8 eV ε₁ often grazes zero, so the plasmon can be many eV wide, and another zero could have counted. Its energy hasn't been tested against measurement."], "values": {"unscreened_plasma_energy_of_free_electrons_eV": 7.27, "least_unscreened_plasma_energy_over_polarisations_eV": 7.0, "polarisation_of_plasmon_and_onset": "none, as they are those of the mean ε", "lowest_plasmon_eV": 11.92, "interband_onset_eV": null, "reflectance_percent": {"450 nm": 75, "550 nm": 70, "633 nm": 79, "650 nm": 80}, "permittivity_at_633_nm": {"ε1": -22, "ε2": 16}, "dip_in_reflectance": {"wavelength_nm": 520, "reflectance_percent": 68}, "interband_ε2": {"0.5 eV": 99, "0.75 eV": 41, "1 eV": 36, "1.25 eV": 35, "1.5 eV": 22, "2 eV": 14, "3 eV": 9.6, "5 eV": 2.7}, "plasmonic_quality_−ε1/ε2_at_633_nm": 1.4, "colour_CIELAB": {"L*": 88, "a*": 6, "b*": -1, "C*": 6}, "sunlight_absorbed_by_an_opaque_piece_percent": 20, "daylight_through_a_10_nm_film_percent": 23, "width_of_hyperbolic_range_eV": 0.0, "absorption_of_a_small_sphere_in_water_um2_per_um3": {"400 to 700 nm": 11, "700 to 1350 nm": 2.2}, "mean_interband_ε2_from_800_to_2500_nm": 41}, "structure": {"cell": {"a": 3.22, "c": 15.809}, "sites": [["Mg", "2g", 0, 0, 0.0899], ["Mg", "2g", 0, 0, 0.3615], ["Rh", "1c", 0.5, 0.5, 0], ["In", "1d", 0.5, 0.5, 0.5], ["In", "2h", 0.5, 0.5, 0.2258]], "relaxed_in": "r²SCAN", "starting_structure": "a calculated one from the Alexandria database"}, "ground_state": {"method": "r²SCAN", "program": "dft", "energy_above_hull_meV_per_atom": 39, "magnetic_order": "none"}, "notes_on_the_results": {"notes": ["The free electrons' plasma energy is 7.27 eV (7.4 across c and 7.0 along c). With the transitions between bands, the lowest plasmon lies at 11.92 eV, where the mean ε₁ rises through zero and ε₂, with the free electrons' part, is 0.38.", "Up to 8 eV, the mean ε₂ of the transitions between bands has a local peak of 17 at 2.5 eV. It is already over 1 at 0.3 eV, the lowest energy that is looked at, so no onset is given. A clear window, in which it stays under 1 just above the plasmon, is looked for only where the plasmon lies under 5 eV.", "At 633 nm, depending on the polarisation, it reflects 81% across c and 77% along c, a contrast of 3 points by the unrounded values.", "The absorption of a small sphere of it in water has no strong, clear peak between 0.5 and 5 eV, but rises to 144 μm² per μm³ by 5 eV. The sphere's plasmon needs ε₁ near −3.5 and a small ε₂."]}, "run_times": {"this_property": ["r²SCAN single point with independent-particle optics (8 atoms, 392 k-points, 103 bands, k·p interpolation between the k-points): 74 s on 4 vCPUs (AMD EPYC)."]}}